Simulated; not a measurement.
{"formula": "Sr2Au3InGe4", "space_group": "P-4m2", "property": "surface energy and work function", "of": {"face": "(1 0 0)", "terminations": ["SrAuInGe2, with SrAu2Ge2 at 2.23 Å beneath it as cut", "SrAu2Ge2, with SrAuInGe2 at 2.23 Å beneath it as cut"]}, "method": {"name": "r²SCAN on a slab", "program": "dft", "known_error": "In our r²SCAN tests, work functions were 0.2 eV too low on average and up to 0.7 (37 faces of 16 crystals), and five elements' mean surface energies within 21% of measurement; compounds' are untested."}, "notes": ["The surface stress is rough: in our test on one face of a metal, it went from 0.8 to 1.9 N/m with the mesh and the thickness.", "The cut breaks 12.1 Sr–Ge (3.40 to 3.48 Å), 10.1 Sr–Au (3.39 to 3.66 Å), 6.0 Au–Ge (2.64 to 2.75 Å), 4.0 Au–In (3.15 Å), 2.0 In–Ge (2.75 Å) and 2.0 Sr–In (3.66 Å) bonds per nm², for the two new faces together.", "The slab's two sides differ, so its energy and stress are their means, and any pair of numbers is in the order of the terminations.", "The slab is bare and stoichiometric. A learned potential (PET-OMat) chose its cut and starting positions, from which r²SCAN relaxed it, with its middle held. A reconstruction may have been missed, and no other thickness was tried.", "The values leave out spin–orbit coupling."], "structure": {"cell": {"a": 4.461, "c": 11.123}, "sites": [["Sr", "2g", 0, 0.5, 0.2604], ["Au", "1a", 0, 0, 0], ["Au", "2g", 0, 0.5, 0.6274], ["In", "1b", 0.5, 0.5, 0], ["Ge", "1c", 0.5, 0.5, 0.5], ["Ge", "1d", 0, 0, 0.5], ["Ge", "2g", 0, 0.5, 0.8547]], "relaxed_in": "r²SCAN", "starting_structure": "a calculated one from the Alexandria database", "slab": {"atoms": 30, "thickness_A": 13.4, "surface_cell": {"a": 4.46, "b": 11.12, "gamma": 90.0}}}, "values": {"mean_surface_energy_J_per_m2": 0.74, "work_function_eV": [3.95, 3.91], "mean_tensile_surface_stress_averaged_over_directions_N_per_m": 1.9, "outer_atoms_move_out_from_slab_middle_A": [{"Sr": -0.08, "Au": -0.12, "In": 0.36, "Ge": {"least": -0.06, "greatest": 0.07}}, {"Sr": -0.09, "Au": -0.13, "Ge": {"least": 0.13, "greatest": 0.26}}]}, "ground_state": {"method": "r²SCAN", "program": "dft", "energy_above_hull_meV_per_atom": 29, "magnetic_order": "none"}, "run_times": {"this_property": ["The learned potential PET-OMat, first guess at the structure, which DFT may not use (10 atoms): 9 s on 4 vCPUs (AMD EPYC).", "The learned potential PET-OMat, screening and relaxations of candidate slabs, 3 runs (at most 112 atoms): from 31 s (1 face) to 3.2 min (13 faces) on 16 vCPUs, summing to 4.4 min.", "r²SCAN relaxation in a fixed cell, 6 runs (cell with vacuum): from 24 s (10 atoms, 81 k-points, 5 steps) to 2.7 min (40 atoms, 18 k-points, 6 steps) on 16 vCPUs (Intel Xeon), summing to 8.0 min.", "r²SCAN single point, 9 runs: from 12 s (10 atoms, 1,014 k-points) to 2.1 min (10 atoms, 1,080 k-points) on 16 vCPUs, summing to 8.8 min.", "r²SCAN single point (10 atoms, 169 k-points, cell with vacuum): 76 s on 4 vCPUs (Intel Xeon).", "Together these used 5.7 vCPU-hours.", "These runs were for 6 cuts of its faces together."]}}